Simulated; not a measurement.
{"formula": "Ca2CuRuO6", "space_group": "C2", "property": "relaxed structure and formation energy", "method": {"name": "r²SCAN", "program": "dft", "known_error": "On oxides and halides in our tests, it missed measured formation enthalpies by 0.07 eV per atom and volumes by 1% on average. Its competing phases and elements may have used any of our builds. Put on one zero, their energies agreed within 0.13 meV per atom in nine of ten, but about one magnetic run in fifty ended in another state."}, "notes": ["A learned potential took the relaxation's first steps, and DFT finished it. No distortion of lower symmetry was looked for, except any that an order of spins or orbitals brings, so the crystal may be unstable against one.", "The hull is built from a list of measured and predicted phases of these elements, in the same method. Most of those were relaxed by a learned potential and then loosely by DFT, which in a few left the potential's cell as it was.", "In our tests the cohesive energies of 22 transition metals missed by 0.4 eV per atom on average, and a compound carries its elements' errors in proportion.", "A label such as O1 counts that element's sites, in the structure's order.", "The formation energy is relative to fcc Ca, fcc Cu, hcp Ru and O₂ molecules.", "Our list of phases has no other structure of this formula, so none was compared.", "r²SCAN binds monovalent Cu in oxides too weakly against divalent Cu and the metal, by about 0.1 eV for each Cu atom in our test against measurement. So it makes Cu₂O unstable against CuO and Cu, though the real one is stable.", "The calculation leaves out spin–orbit coupling, which is strong on Ru, and can change or remove the moments, and with them the order and any gap.", "r²SCAN can choose the wrong magnetic order, or give one to a crystal that really has none."], "caution": "Some of these results are doubtful; see the notes after them.", "structure": {"cell": {"a": 9.307, "b": 5.393, "c": 5.46, "beta": 125.55}, "sites": [["Ca", "4c", 0.25, 0, 0.2641], ["Cu", "2a", 0, 0.4945, 0], ["Ru", "2b", 0, 0.9926, 0.5], ["O", "4c", 0.0534, 0.2416, 0.3121], ["O", "4c", 0.0562, 0.7455, 0.3069], ["O", "4c", 0.2449, 0.9741, 0.8411]], "relaxed_in": "r²SCAN", "before_relaxation": {"source": "a calculated one from the Alexandria database", "space_group": "C2", "cell": {"a": 9.485, "b": 5.472, "c": 5.505, "beta": 125.11}, "sites": [["Ca", "4c", 0.2493, 0, 0.2673], ["Cu", "2a", 0, 0.4868, 0], ["Ru", "2b", 0, 0.9817, 0.5], ["O", "4c", 0.0545, 0.2367, 0.3208], ["O", "4c", 0.0614, 0.7416, 0.306], ["O", "4c", 0.2377, 0.9436, 0.8389]]}}, "values": {"formation_energy_eV_per_atom": -1.898, "energy_above_hull_meV_per_atom": 58, "cohesive_energy_eV_per_atom": 5.04, "band_gap_eV": 0.09, "gap_is_direct": false, "least_direct_gap_eV": 0.22, "density_g_per_cm3": 5.08, "volume_Å3_per_atom": 11.15, "magnetic_order": "ferrimagnetic", "kind_of_order_is_decided_in_this_method": true, "net_moment_μB_per_formula_unit": 1.0, "dimensions_of_bonding": 3, "is_polar": true, "nearest_neighbours_Å": {"Ru–O": 1.92, "Cu–O": 1.97, "Ca–O": 2.29}, "neighbours": {"Ca": "11 O at 2.29 to 3.06 Å [1 more O at 3.18 Å]", "Cu": "6 O (2 at 1.97, 2 at 2.00 and 2 at 2.01 Å) [CuO₆ octahedron, angles 86 to 94°]", "Ru": "6 O (2 at 1.92, 2 at 1.93 and 2 at 1.95 Å) [RuO₆ octahedron, angles 87 to 94°]", "O1": "1 Ru at 1.92 Å, 1 Cu at 2.01 Å (Ru–O–Cu 156°) and 2 Ca at 2.38 and 2.39 Å", "O2": "1 Ru at 1.95 Å, 1 Cu at 1.97 Å (Ru–O–Cu 155°) and 4 Ca (2 at 2.36 to 2.38 and 2 at 3.03 to 3.06 Å)", "O3": "1 Ru at 1.93 Å, 1 Cu at 2.00 Å (Ru–O–Cu 148°) and 3 Ca (1 at 2.29, 1 at 2.63 and 1 at 2.90 Å)"}, "shortest_distances_of_other_pairs_Å": {"Ca–Ru": 3.25, "Ca–Cu": 3.27, "Ca–Ca": 3.73, "Cu–Ru": 3.79}, "lowest_mixture_of_other_formulas": [{"formula": "Ca4Ru2O9", "space_group": "P2_1/c", "share_of_atoms": 0.375, "formation_energy_eV_per_atom": -2.36, "structure_is_by_analogy": true}, {"formula": "CaCu2O4", "space_group": "I4_1/a", "share_of_atoms": 0.35, "formation_energy_eV_per_atom": -1.502, "structure_is_from": "the Materials Project"}, {"formula": "Ca2Ru2O7", "space_group": "Ima2", "share_of_atoms": 0.275, "formation_energy_eV_per_atom": -1.983, "structure_is_by_analogy": true}], "energy_above_that_mixture_meV_per_atom": 58}, "notes_on_the_results": {"notes": ["Through its 11 O, Ca shares faces with 4 Ca, 3 Cu and 3 Ru, edges with 2 Ca, 1 Cu and 1 Ru, and corners with 10 Ca. Through its 6 O, Cu shares faces with 6 Ca, edges with 2 Ca, and corners with 6 Ru. Through its 6 O, Ru shares faces with 6 Ca, edges with 2 Ca, and corners with 6 Cu.", "The band gap is indirect, from a point near k = (0.52, 0, −0.67) to Γ. Both edges of the gap belong to the majority spin. The least direct gap within one spin lies at the zone-boundary point k = (0.5, 0.5, −0.5). Here k is in the reciprocal axes of the conventional cell.", "Without a U, the gap in r²SCAN of a compound with moments on an open d shell can be several times too narrow."]}, "run_times": {"relaxation_and_ground_state": ["The learned potential PET-MAD, first guess at the structure, which DFT may not use (10 atoms): 12 s on 4 vCPUs (AMD EPYC).", "r²SCAN single point, 5 runs (10 atoms): from 10 s (6×6×6 k-mesh, light settings) to 22 s (6×6×6 k-mesh, spin-polarised, light settings) on 4 vCPUs (AMD EPYC), summing to 88 s.", "r²SCAN single point, 9 runs (spin-polarised): from 10 s (20 atoms, 108 k-points, light settings) to 19 s (10 atoms, 9×9×9 k-mesh) on 16 vCPUs (AMD EPYC), summing to 1.9 min.", "r²SCAN relaxation, 8 runs (spin-polarised): from 13 s (10 atoms, 162 k-points, 5 steps) to 58 s (20 atoms, 81 k-points, 9 steps) on 16 vCPUs (AMD EPYC), summing to 4.9 min.", "r²SCAN single point with band energies, 3 runs (10 atoms, 7×7×7 k-mesh, spin-polarised): from 15 s (bands at 11 k-points) to 33 s (bands at 285 k-points) on 16 vCPUs (AMD EPYC), summing to 65 s.", "Together these used 2.2 vCPU-hours."]}}